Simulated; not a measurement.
{"material": "amorphous C₄₁Si₃₉N₁₃O₇ at 2.547 g/cm³", "nominal_atomic_percent": {"C": 41.0, "N": 13.0, "O": 7.0, "Si": 39.0}, "how_its_cells_were_made": "Learned potentials (NEPs) cooled 6 melts of about 100 atoms (starting temperature 3900 to 4600 K) at 8.6 to 40 K/ps, at the stated density. Of several coolings of each, the amorphous one of lowest energy was annealed by the learned potential PET-MAD. The amorphous ones were 6 from NEP89. VASP, in r²SCAN+rVV10 without spin, then relaxed each glass's atoms at 0 K. Springs hindered gas molecules from forming while it was hot, and O from bonding to C or H. The density is an input. So fast a quench leaves far more dangling bonds than a real film has, and the composition may really crystallise or unmix.", "cell": "Number 5 of 6. One cell's values scatter about the glass's.", "atoms_in_the_cell": {"C": 40, "N": 12, "O": 7, "Si": 38}, "structure": {"method": "A learned potential's quench, last relaxed in r²SCAN+rVV10 by our DFT code.", "cubic_cell_side_angstrom": 10.602, "positions_angstrom": {"C": [[5.44, 9.6, 0.54], [6.31, 2.26, 6.01], [0.02, 5.31, 9.03], [6.96, 3.21, 9.31], [7.27, 1.04, 3.98], [9.16, 3.19, 3.38], [7.72, 7.88, 3.76], [7.97, 10.37, 3.95], [10.32, 7.61, 0.66], [9.66, 8.68, 6.04], [9.39, 8.59, 0.45], [3.19, 7.45, 9.67], [8.48, 1.26, 7.65], [7.64, 8.86, 8.42], [7.93, 6.17, 10.16], [7.18, 9.2, 3.82], [9.75, 1.79, 7.97], [8.0, 0.6, 10.54], [3.04, 7.59, 6.59], [4.99, 1.66, 0.39], [0.55, 0.13, 5.47], [5.94, 8.48, 10.58], [2.56, 8.86, 6.53], [8.49, 3.88, 2.34], [2.24, 5.14, 7.96], [4.86, 4.95, 6.18], [9.92, 0.84, 2.3], [2.58, 7.66, 0.14], [0.04, 5.52, 5.91], [5.44, 5.66, 8.78], [6.97, 7.11, 6.38], [5.72, 2.78, 3.09], [8.97, 3.07, 1.26], [0.01, 9.61, 6.39], [10.5, 6.18, 4.7], [8.2, 4.34, 6.78], [6.42, 1.45, 2.97], [7.46, 1.9, 5.18], [1.21, 4.6, 8.9], [9.57, 2.16, 2.33]], "N": [[2.58, 5.38, 4.85], [4.16, 2.94, 8.29], [3.68, 10.13, 4.05], [5.58, 9.72, 6.12], [3.53, 0.88, 6.56], [9.92, 2.37, 9.18], [1.85, 1.6, 8.9], [5.9, 4.51, 1.04], [4.93, 7.46, 4.42], [5.85, 0.69, 8.37], [1.66, 2.9, 6.48], [6.47, 5.1, 4.07]], "O": [[1.14, 2.8, 0.65], [1.18, 4.09, 2.98], [1.8, 9.38, 2.16], [1.73, 6.7, 2.53], [2.19, 1.5, 2.75], [10.32, 8.84, 3.42], [3.32, 3.7, 1.65]], "Si": [[9.53, 5.62, 7.42], [7.43, 2.83, 7.52], [4.85, 3.16, 1.48], [6.77, 4.34, 2.55], [6.58, 4.93, 10.06], [9.67, 10.49, 0.64], [5.41, 2.13, 9.27], [7.72, 8.0, 10.18], [6.55, 6.77, 4.54], [6.5, 5.5, 7.06], [8.57, 7.75, 7.2], [1.35, 5.59, 3.64], [3.88, 0.09, 0.46], [7.53, 0.11, 8.73], [1.93, 2.98, 2.06], [5.59, 3.74, 4.84], [4.13, 4.63, 7.9], [1.68, 4.62, 6.19], [9.91, 10.4, 3.85], [9.46, 7.8, 4.38], [5.28, 0.73, 6.7], [6.1, 8.5, 7.28], [6.43, 0.6, 1.15], [0.97, 2.87, 9.65], [2.1, 7.0, 8.05], [2.65, 10.39, 5.49], [1.38, 7.93, 1.54], [8.4, 2.41, 10.24], [0.17, 1.92, 6.3], [9.64, 5.89, 10.5], [1.17, 9.18, 7.86], [2.82, 2.08, 7.55], [1.62, 0.06, 9.75], [5.02, 7.49, 9.15], [5.23, 9.21, 4.45], [8.94, 3.12, 5.24], [2.91, 10.58, 2.54], [3.89, 6.43, 5.38]]}}, "density": {"method": "It's an input.", "g_per_cm3": 2.55}, "pressure": {"method": "The static pressure at that density, in r²SCAN+rVV10 by our DFT code.", "known_error": "It was within 1.5 GPa of VASP's in 19 films. It depends on the quench, and isn't a prediction of a deposited film's stress.", "gpa": -6.2}, "thermal_conductivity": {"method": "Calculated by the harmonic theory of Allen and Feldman, in r²SCAN+rVV10 without spin, by our plane-wave PAW DFT code. That relaxed the cell's atoms again at its volume, to 0.003 eV/Å, and found its force constants by perturbation theory, at 500 eV and the k-point (¼, ¼, ¼). They were interpolated to 4×4×4 wavevectors. The long-ranged forces of the Born charges are left out in this cell, where the filled and empty levels at that k-point, which may be a defect's, lie within 0.5 eV, and the levels there are smeared by 0.05 eV. A mode's diffusivity sums its couplings to the others by the heat flux, and we gave that sum's delta function a Gaussian's standard deviation of 1.8 meV, which is four spacings of the lower half of the modes. The modes have Bose–Einstein statistics, and the structure is frozen at every temperature. Anharmonicity, the long free paths of sound waves, any electrons' heat and a film's interfaces are left out.", "known_error": "It failed its check, and can read far too low. For 17 films of silicon nitride, silicon and carbon at room temperature, it gave a median 0.7 of the measured value, and 0.4 to 1.0 for eight in ten. It told them apart no better than one constant does. Hydrogenated silicon came out at a third of the measured value, and a bulk diamond-like carbon at under a tenth. Three carbon films read 0.8 to 1.5 at room temperature, and 0.4 to 0.9 at 100 K.", "cautions": ["Some of these results are doubtful; see the notes after them."], "at_300_k_w_per_m_k": 1.09, "along_x_y_and_z_at_300_k_w_per_m_k": [1.01, 1.23, 1.04], "by_temperature_w_per_m_k": {"100 K": 0.457, "150 K": 0.712, "200 K": 0.89, "250 K": 1.01, "300 K": 1.09, "400 K": 1.2, "500 K": 1.25, "600 K": 1.28}, "notes_on_the_results": {"cautions": ["In this cell, halving or doubling the Gaussian changes the value at 100 K by 17%."]}}, "run_times": ["r²SCAN+rVV10 relaxation, perturbation theory and Allen–Feldman sums in our DFT code (97 atoms): 436 s on 16 vCPUs (AMD EPYC)."]}